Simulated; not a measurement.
{"formula": "Co2TiO4", "space_group": "Imma", "property": "phonon spectrum", "method": {"name": "harmonic phonons by finite displacements in r²SCAN+U", "program": "Our DFT code for the forces and phonopy 4.13 for the interpolation, with our own scripts for the force constants and sums", "known_error": "In our tests of r²SCAN, 11 of 136 crystals with a measured structure had an imaginary mode, and in 7 crystals whose lowest mode was at 20i to 73i cm⁻¹, VASP's lay within 9 cm⁻¹ of it."}, "notes": ["The force constants are from frozen waves at 5 distinct wavevectors, on a superlattice that is at least 11 Å across.", "The LO–TO splitting is from Born charges and ε∞ found by perturbation theory in our DFT code with PBEsol+U, on the crystal as relaxed in PBEsol+U, with a U of 3.32 eV on Co, so the longitudinal modes and the highest frequency are less sure than the rest.", "The optical frequencies at Γ are without the shift of the longitudinal modes.", "The zone's boundary is listed only where a wave doubles the cell.", "The forces are those of its calculated ferrimagnetic order at 0 K.", "The dispersion's lines are in the reciprocal axes of the conventional cell, and run from Γ up to the wave that doubles the primitive cell. A point with * is interpolated, which is least sure for the lowest branches, and can make a real mode imaginary. At ζ = 0 the longitudinal modes have their shift for that direction.", "A negative frequency is an imaginary one.", "Wavevectors q are in the reciprocal axes of the conventional cell.", "The remaining notes are on the crystal's structure and ground state.", "In our tests on oxides, the gap in r²SCAN with a U missed measured ones by 0.5 eV on average, and was about as often too wide as too narrow.", "r²SCAN+U can choose the wrong magnetic order, or give one to a crystal that really has none."], "caution": "Some of these results are doubtful; see the notes after them.", "structure": {"cell": {"a": 5.912, "b": 5.987, "c": 8.576}, "sites": [["Co", "4c", 0.25, 0.25, 0.25], ["Co", "4e", 0, 0.25, 0.6365], ["Ti", "4a", 0, 0, 0], ["O", "8h", 0, 0.012, 0.2269], ["O", "8i", 0.2228, 0.25, 0.9991]], "relaxed_in": "r²SCAN+U (U = 2.3 eV on Co and 1.4 eV on Ti)", "starting_structure": "a calculated one from the Materials Project"}, "values": {"has_imaginary_modes": true, "most_imaginary_frequency_cm-1": -116, "most_imaginary_at": "q = (0, 0, 1)", "highest_frequency_cm-1": 693, "optical_frequencies_at_gamma_cm-1": [64, 79, 124, 147, 152, 172, 186, 188, 188, 188, 196, 262, 290, 290, 302, 324, 332, 339, 346, 354, 358, 387, 390, 391, 393, 453, 454, 459, 474, 485, 494, 498, 521, 528, 545, 571, 632, 633, 680], "highest_longitudinal_frequency_at_gamma_cm-1": 693, "frequencies_at_zone_boundary_cm-1": {"q = (0, 0, 1)": [-116, 54, 89, 106, 108, 124, 170, 173, 179, 188, 205, 205, 224, 236, 239, 250, 266, 269, 290, 297, 316, 354, 382, 398, 410, 410, 411, 413, 430, 435, 462, 494, 504, 514, 526, 533, 555, 588, 621, 631, 632, 670], "q = (1/2, 0, 1/2)": [24, 68, 81, 93, 127, 130, 133, 156, 162, 186, 205, 210, 233, 239, 241, 242, 291, 302, 305, 318, 345, 350, 357, 367, 382, 399, 405, 430, 444, 450, 470, 485, 506, 514, 518, 527, 540, 571, 589, 626, 674, 683], "q = (0, 1/2, 1/2)": [90, 101, 107, 114, 114, 150, 157, 169, 192, 195, 198, 235, 260, 267, 274, 282, 299, 306, 310, 328, 328, 329, 344, 376, 377, 397, 411, 415, 432, 443, 467, 476, 495, 501, 501, 531, 552, 557, 628, 642, 661, 674], "q = (1/2, 1/2, 0)": [116, 116, 121, 121, 161, 161, 166, 166, 177, 177, 219, 219, 241, 241, 285, 285, 310, 310, 312, 312, 344, 344, 353, 353, 403, 403, 406, 406, 428, 428, 492, 492, 521, 521, 527, 527, 540, 540, 612, 612, 656, 656]}, "dispersion_cm-1": {"(ζ, 0, 0)": {"ζ = 0": [0, 0, 0, 64, 79, 126, 147, 159, 172, 186, 188, 188, 188, 196, 262, 290, 302, 307, 324, 332, 339, 346, 354, 362, 390, 391, 393, 422, 453, 454, 459, 474, 485, 498, 521, 528, 545, 571, 632, 633, 636, 680], "ζ = 1/2*": [30, 69, 82, 106, 133, 141, 148, 150, 170, 183, 186, 200, 206, 229, 240, 285, 294, 299, 303, 308, 317, 344, 377, 386, 398, 402, 403, 436, 443, 454, 458, 490, 498, 507, 518, 525, 554, 562, 616, 626, 645, 675], "ζ = 1": [-116, 54, 89, 106, 108, 124, 170, 173, 179, 188, 205, 205, 224, 236, 239, 250, 266, 269, 290, 297, 316, 354, 382, 398, 410, 410, 411, 413, 430, 435, 462, 494, 504, 514, 526, 533, 555, 588, 621, 631, 632, 670]}, "(0, ζ, 0)": {"ζ = 0": [0, 0, 0, 79, 124, 143, 152, 154, 172, 186, 188, 188, 188, 196, 290, 290, 302, 324, 332, 339, 346, 354, 358, 382, 387, 391, 393, 453, 454, 459, 474, 485, 494, 498, 509, 521, 528, 571, 630, 632, 633, 680], "ζ = 1/2*": [76, 110, 112, 119, 128, 158, 166, 167, 169, 188, 208, 223, 260, 263, 277, 281, 292, 301, 311, 320, 336, 340, 360, 363, 372, 387, 409, 423, 431, 433, 486, 487, 498, 503, 511, 528, 549, 567, 626, 639, 655, 663], "ζ = 1": [-116, 54, 89, 106, 108, 124, 170, 173, 179, 188, 205, 205, 224, 236, 239, 250, 266, 269, 290, 297, 316, 354, 382, 398, 410, 410, 411, 413, 430, 435, 462, 494, 504, 514, 526, 533, 555, 588, 621, 631, 632, 670]}, "(0, 0, ζ)": {"ζ = 0": [0, 0, 0, 64, 79, 124, 147, 152, 172, 188, 188, 188, 190, 198, 262, 290, 290, 302, 332, 339, 346, 349, 354, 358, 387, 390, 391, 446, 453, 457, 459, 485, 490, 494, 498, 528, 545, 571, 610, 633, 680, 693], "ζ = 1/2*": [24, 69, 72, 80, 120, 122, 124, 160, 175, 176, 180, 193, 204, 225, 250, 265, 283, 304, 309, 318, 328, 357, 358, 382, 395, 398, 401, 432, 440, 448, 458, 487, 490, 509, 522, 527, 542, 579, 605, 627, 679, 683], "ζ = 1": [-116, 54, 89, 106, 108, 124, 170, 173, 179, 188, 205, 205, 224, 236, 239, 250, 266, 269, 290, 297, 316, 354, 382, 398, 410, 410, 411, 413, 430, 435, 462, 494, 504, 514, 526, 533, 555, 588, 621, 631, 632, 670]}}, "density_of_states": {"bin_width_cm-1": 40, "percent_of_modes": [0, 2, 6, 9, 9, 6, 6, 9, 7, 8, 8, 4, 8, 7, 2, 4, 5, 0], "percent_imaginary": 0.1}, "mean_frequency_cm-1": null, "zero_point_energy_meV_per_atom": null, "vibrational_entropy_J_per_K_mol_atoms": null, "isochoric_heat_capacity_J_per_K_mol_atoms": null}, "measured": ["Measured on Ti(CoO2)2 (alloy, Fd-3m): highest zone-centre phonon 701.8 cm⁻¹ (Raman)."], "ground_state": {"method": "r²SCAN+U", "program": "our DFT code", "energy_above_hull_meV_per_atom": 15, "magnetic_order": "ferrimagnetic"}, "notes_on_the_results": {"notes": ["There are imaginary modes at 1 of the 5 wavevectors that were calculated. The lowest calculated mode is 116i cm⁻¹ at the zone-boundary point q = (0, 0, 1). It has 64% of its kinetic energy on Ti, 23% on O and 13% on Co. Ti moves furthest. So the crystal would distort at 0 K, unless zero-point motion prevents it. Heat can make such a structure stable, which harmonic phonons can't show.", "The sums over the modes don't count as values, since they need every mode to be real. With every imaginary mode, which is 0.1% of all, taken as a real one of the same size, the sums over the zone give a mean frequency of 347 cm⁻¹, a zero-point energy of 64.5 meV per atom, and at 298 K an entropy of 18.9 and a heat capacity of 19.4 J/(K·mol of atoms).", "The remaining notes are on the crystal's structure and ground state.", "The crystal lies 15 meV per atom above another structure of this formula, one built by analogy with a form of Mn₂TiO₄, in space group P4_322.", "In rougher runs, whose k-points may differ, another magnetic order lies only 0.8 meV per Co above the one that is given, and has a gap in r²SCAN+U that is about 0.4 eV wider."]}, "run_times": {"this_property": ["Our DFT code, r²SCAN+U single point (14 atoms, 6×6×6 k-mesh, spin-polarised): 37 s on 4 vCPUs (AMD EPYC).", "Our DFT code, r²SCAN+U single point, 64 runs (spin-polarised): from 38 s (14 atoms, 6×6×6 k-mesh) to 3.3 min (28 atoms, 108 k-points) on 16 vCPUs, summing to 1.9 h.", "Our DFT code, PBEsol+U single point, 6 runs (14 atoms, spin-polarised): from 5 s (48 k-points, light settings) to 21 s (384 k-points) on 4 vCPUs, summing to 65 s.", "Our DFT code, PBEsol+U search for the lowest filling of the orbitals, 2 runs (14 atoms, 16 k-points, spin-polarised, light settings): 4 to 44 s each on 4 vCPUs (Intel Xeon).", "Our DFT code, PBEsol+U relaxation (14 atoms, 5×5×5 k-mesh, spin-polarised, 5 steps): 11 s on 16 vCPUs (AMD EPYC).", "Our DFT code, PBEsol+U single point with band energies (14 atoms, 245 k-points, bands at 155 k-points, spin-polarised): 19 s on 16 vCPUs (AMD EPYC).", "Our DFT code, PBEsol+U single point with band energies, 2 runs (14 atoms, 245 k-points, spin-polarised): 14 s (bands at 15 k-points) and 17 s (bands at 17 k-points) on 4 vCPUs (Intel Xeon).", "Our DFT code, PBEsol+U DFPT permittivity and Born charges with their ground state (14 atoms, 144 k-points, further k-points of its own for the field's response, spin-polarised): 2.4 min on 16 vCPUs (AMD EPYC).", "phonopy, phonon spectrum and thermal properties from given force constants (14 atoms): 9 s on 4 vCPUs (AMD EPYC).", "phonopy, phonon density of states from given force constants (14 atoms): 5 s on 4 vCPUs (AMD EPYC).", "phonopy, phonon dispersion from given force constants (14 atoms): 1 s on 4 vCPUs (AMD EPYC).", "Together these used 31 vCPU-hours."]}}